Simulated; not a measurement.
{"formula": "InOCl", "space_group": "Pmmn", "property": "band gap under pressure", "method": {"name": "r²SCAN+rVV10, from cells of slightly less and more volume with the shape and atoms relaxed, at 0 K", "program": "dft", "known_error": "In our tests of r²SCAN on nine mostly stiff crystals without moments, the gap's dE/d ln V was on average 1.0 eV from the measured one and its dE/dP 7 meV per GPa, though a soft crystal's error per GPa can be many times that."}, "notes": ["Its molecules, chains or layers are only weakly bound to one another, so the modulus, and any slope per GPa, is rough.", "The remaining notes are on the crystal's structure and ground state.", "The gap in r²SCAN+rVV10 is typically 20 to 30% too narrow, by our tests."], "caution": "Some of these results are doubtful; see the notes after them.", "values": {"gap_slope_with_pressure_meV_per_GPa": 10.8, "gap_slope_with_log_volume_eV": -0.27, "least_direct_gap_slope_with_log_volume_eV": -0.55, "hydrostatic_bulk_modulus_GPa": 25.4}, "structure": {"origin_choice": 2, "cell": {"a": 3.533, "b": 4.077, "c": 8.064}, "sites": [["In", "2a", 0.25, 0.25, 0.1233], ["O", "2b", 0.25, 0.75, 0.0459], ["Cl", "2b", 0.25, 0.75, 0.6535]], "relaxed_in": "r²SCAN+rVV10", "starting_structure": "a calculated one from the Materials Project"}, "ground_state": {"method": "r²SCAN+rVV10", "program": "dft", "energy_above_hull_meV_per_atom": 0, "band_gap_eV": 3.08, "magnetic_order": "none"}, "notes_on_the_results": {"notes": ["With 2% less and more volume (steps of 0.02 in ln V), and the shape and atoms relaxed, the pressure changes by +0.58 and −0.44 GPa, which is a bulk modulus of 25.4 GPa. Each 1% of volume changes a by 0.05%, b by 0.08% and c by 0.87%.", "The r²SCAN+rVV10 gap changes by +8 meV when squeezed and by −3 meV when stretched, so dE/d ln V is −0.27 eV and dE/dP is 10.8 meV per GPa. The two sides differ, so that slope is rough.", "The least direct gap changes by +14 meV when squeezed and by −8 meV when stretched, so its dE/d ln V is −0.55 eV and its dE/dP is 21.6 meV per GPa. The two sides differ, so that slope is rough.", "A slope of under 1 eV in the volume is within the method's error, so even its sign is unsure.", "The remaining notes are on the crystal's structure and ground state.", "Learned potentials relaxed some other structures of this formula and put them higher, and DFT didn't calculate them, so one may still be lower."]}, "run_times": {"this_property": ["r²SCAN+rVV10 relaxation in a fixed cell, 6 runs (6 atoms, 336 k-points): from 5 s (2 steps) to 11 s (3 steps) on 16 vCPUs (AMD EPYC), summing to 52 s.", "r²SCAN+rVV10 single point with band energies, 3 runs (6 atoms, 80 k-points): from 9 s (bands at 57 k-points) to 12 s (bands at 71 k-points) on 4 vCPUs (AMD EPYC), summing to 32 s.", "Together these used 16 vCPU-minutes."]}}